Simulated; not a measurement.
{"title": "Diffusion of Be through ZrN, by N vacancies", "series": ["Be in conducting nitrides, on a non-metal's site", "Guests in ZrN, on the N site"], "method": "Plane-wave PAW DFT in our DFT code, in a neutral periodic cell of the ideal crystal, of fixed size, at 0 K, with no zero-point energy or spin–orbit coupling. The learned potential PET-OMat-S 1.0 proposed starting structures, and gives none of the values. r²SCAN relaxed them with quicker settings: a 2×2×2 k-mesh, a smearing of 0.2 eV, coarser grids, larger cores for a host's late metals, and plane waves that fade out around 390 eV. r²SCAN's energies are single points at those structures, on a 6×6×6 mesh (interpolated from a coarser one) with that cutoff at 510 eV and a search for lower electronic and magnetic states, and are extrapolated from a smearing of 0.1 eV to none. PBEsol, RPBE and optB86b-vdW gave single points on the coarse mesh, with spin only where r²SCAN has moments and with those structures stretched to each one's own lattice, and take r²SCAN's correction for the mesh.", "search": "The potential found 11 forms and tried 78 paths between them. r²SCAN then made 13 relaxations, screened the saddles that could matter by single points, and made 4 climbing-image elastic bands, from bent starts. No saddle's vibrations were calculated. The search allows one vacancy, within 5.9 Å of the guest, and at most one host atom on a wrong site, so it leaves out clusters of vacancies. This is diffusion through the perfect lattice, while in a real film grain boundaries are often much faster.", "definitions": "The migration barrier is the highest saddle of the lowest path found on which the guest can travel without end, over the defect's lowest form. The pair has to travel as a whole, so the vacancy must also get round the guest, or leave it and come back. A binding energy is positive where the two attract. The activation energies are the highest saddle over the lone guest on its site, with and without the cost of making the vacancy, and hold at low temperature while few guests are paired. But where a vacancy costs less than the binding energy, most guests on these sites are paired in equilibrium, so the one with equilibrium vacancies counts from the pair, and equals the migration barrier. Clusters aren't allowed for. A guest that prefers another sort of site has to pay that difference too. A removed host atom goes to a reservoir at either of two limits. Each is where the host meets that pure element (hexagonal close-packed Zr; N₂ gas) or, if that comes first, where the other element's vacancies cost nothing. Each method has its own limits, which are named as in r²SCAN. These are outer bounds, which ignore antisites, the host's other compounds and any that the guest would form. A relaxation volume is by how much the defect would swell a free crystal, and directions are on the conventional cell's three axes.", "known_errors": "Against measurements, the main method's activation energies with equilibrium vacancies, taken at a pure element's chemical potential or midway between the two and not at these records' narrower limits, were 51% off on average (2.25 eV, and at worst 101% too high, for Mo in MoSi₂) for 10 cases in TiC, ZrC, NbC, NiAl, MoSi₂, TiSi₂, CoSi₂ and TiN, and 9 were too high. That misses our mark for the values. The other functionals erred alike. The cell's size and the search's limits explain a part. The rest, which wasn't tested, is probably that real samples are off stoichiometry, and diffuse by clusters of defects or along boundaries. So diffusion in a real film may be many decades faster. The barrier wasn't checked apart from the other terms. In tests, a final mesh 1.6 times as dense moved 9 barriers by 0.01 eV on average (0.4% of their size, and 0.03 eV at most), and 21 vacancies' formation energies by 0.03 eV on average (1.4% of their size, and 0.13 eV at most). Cells of twice the size moved 14 barriers by 0.09 eV on average (3.0% of their size, and 0.39 eV at most), and 12 vacancies' formation energies by 0.07 eV on average (2.3% of their size, and 0.29 eV at most). VASP in our DFT code's place moved 7 barriers by 0.01 eV on average (0.3% of their size, and 0.02 eV at most), and 4 vacancies' formation energies by 0.01 eV on average (0.3% of their size, and 0.02 eV at most). The search can miss a lower path or form. Of 53 routes that a test searched again, twice as hard and with other potentials, 4 ended with a saddle or a resting form over 0.1 eV lower, and 2 with one that much higher, by up to 23% of the barrier. Binding energies are less sure in proportion. The denser mesh moved 7 of them by 0.03 eV on average (9% of their size, and 0.06 eV at most), and the larger cells moved 10 by 0.04 eV (10%, and 0.14 eV at most).", "host": {"name": "ZrN", "structure": "rock salt", "space_group": "Fm-3m (225)", "r²SCAN lattice constants, Å": [4.586, 4.586, 4.586], "r²SCAN bulk modulus, GPa": 262, "supercell": "128 sites, at least 12.97 Å from their images", "formation energy, eV per atom": {"r²SCAN": -1.94, "PBEsol": -1.94, "RPBE": -1.54, "optB86b-vdW": -1.95}, "r²SCAN mean Bader charges, e": {"Zr": 1.98, "N": -1.98}, "r²SCAN chemical potentials, in eV from the pure elements'": {"Zr-rich (where N vacancies cost nothing)": {"Zr": -0.4, "N": -3.48}, "N-rich (where Zr vacancies cost nothing)": {"Zr": -2.62, "N": -1.26}}}, "values": {"migration barrier, eV": {"r²SCAN": 3.57, "PBEsol": 3.13, "RPBE": 3.22, "optB86b-vdW": 3.26}, "vacancy's formation energy, eV": {"against pure N": {"r²SCAN": 3.48, "PBEsol": 3.4, "RPBE": 2.63, "optB86b-vdW": 3.5}, "Zr-rich (where N vacancies cost nothing)": {"r²SCAN": 0.0, "PBEsol": 0.0, "RPBE": 0.0, "optB86b-vdW": 0.0}, "N-rich (where Zr vacancies cost nothing)": {"r²SCAN": 2.22, "PBEsol": 2.97, "RPBE": 1.97, "optB86b-vdW": 2.82}}, "activation energy with equilibrium vacancies, eV": {"Zr-rich (where N vacancies cost nothing)": {"r²SCAN": 3.57, "PBEsol": 3.13, "RPBE": 3.22, "optB86b-vdW": 3.26}, "N-rich (where Zr vacancies cost nothing)": {"r²SCAN": 5.6, "PBEsol": 5.89, "RPBE": 5.0, "optB86b-vdW": 5.87}}, "binding energy of the lowest pair, eV": {"r²SCAN": 0.19, "PBEsol": 0.21, "RPBE": 0.19, "optB86b-vdW": 0.21}, "activation energy at a fixed concentration of vacancies, eV": {"r²SCAN": 3.38, "PBEsol": 2.92, "RPBE": 3.03, "optB86b-vdW": 3.05}, "r²SCAN binding energy of a pair 5.62 Å apart, partly with the quicker settings, eV": 0.0, "the path's highest hop that moves the guest": {"in which": "the guest moves 2.12 Å", "its top over the lowest pair, eV": {"r²SCAN": 3.57, "PBEsol": 3.13, "RPBE": 3.22, "optB86b-vdW": 3.26}}, "directions": "That barrier is for travel in all three dimensions.", "agreement": "r²SCAN, PBEsol, RPBE and optB86b-vdW put the migration barrier from 3.13 to 3.57 eV, a spread of 12% of r²SCAN's value."}, "rates": {"about": "Each is log₁₀ of a rate in s⁻¹, as ν exp(−E/kT) with that functional's energy. ν is 20 THz, the frequency in a sine-shaped well of the limiting hop's r²SCAN height, length and mass. That leaves out the entropy and the number of equivalent hops, which can add two or more decades, and an error of 0.1 eV is 0.75 decades at 400 °C.", "one pair's passages over the highest saddle": {"100 °C": {"r²SCAN": -35.0, "PBEsol": -29.0, "RPBE": -30.2, "optB86b-vdW": -30.7}, "400 °C": {"r²SCAN": -13.4, "PBEsol": -10.1, "RPBE": -10.8, "optB86b-vdW": -11.1}, "800 °C": {"r²SCAN": -3.5, "PBEsol": -1.4, "RPBE": -1.8, "optB86b-vdW": -2.0}}}, "the lowest form, in r²SCAN": {"form": "The guest is on a site of N, 0.01 Å from its centre. Empty site: N (4.6 Å from the guest).", "guest's nearest atoms' distances, Å": {"Zr": [2.31, 2.34, 2.35, 2.35, 2.35, 2.35]}, "guest's Bader charge, e": -1.13, "guest's Bader volume, Å³": 12.2, "guest's moment, μB": 0.0, "relaxation volume, Å³": 7.2, "atoms around the guest (x y z from it, Å)": "Zr 2.31 0.00 0.00; Zr -2.34 0.00 0.00; Zr -0.01 2.35 0.00; Zr -0.01 -2.35 0.00; Zr -0.01 0.00 -2.35; Zr -0.01 0.00 2.35; N 2.30 0.00 -2.32; N 2.30 -2.32 0.00; N 2.30 2.32 0.00; N 2.30 0.00 2.32; N -0.01 -2.32 -2.32; N -0.01 -2.32 2.32; N -0.01 2.32 -2.32; N -0.01 2.32 2.32; N -2.33 2.33 0.00; N -2.33 0.00 2.33; N -2.33 0.00 -2.33; N -2.33 -2.33 0.00"}, "the highest saddle, in r²SCAN": {"on a hop in which": "the guest moves 2.12 Å", "guest's nearest atoms' distances, Å": {"N": [1.71], "Zr": [2.15, 2.16]}, "guest's Bader charge, e": 0.35, "guest's Bader volume, Å³": 8.1, "guest's moment, μB": 0.0, "relaxation volume, Å³": 9.6, "atoms around the guest (x y z from it, Å)": "N -1.15 1.12 -0.57; Zr 1.23 1.59 -0.77; Zr -1.59 -1.27 -0.75; Zr 1.04 -1.08 1.77; N -1.32 -1.03 1.65; Zr -1.29 1.30 1.70; Zr 0.99 -1.00 -2.90; N -1.31 -1.02 -2.95; N 1.03 1.31 -2.95; Zr -1.26 1.28 -2.88"}, "path": {"about": "Energies here are r²SCAN's with the quicker settings, over form A, which is the lowest with the final ones. These hops can be repeated without end, and each round advances the guest by 1.62 Å along [1 -1 0] on average.", "forms": {"A": {"energy, eV": 0.0, "form": "The guest is on a site of N, 0.01 Å from its centre. Empty site: N (4.6 Å from the guest)."}, "B": {"energy, eV": 0.19, "form": "The guest is on a site of N, 0.04 Å from its centre. Empty site: N (3.2 Å from the guest)."}, "C": {"energy, eV": 3.18, "form": "The guest lies off the sites, 1.84 Å from the nearest. Empty sites: N (2.2 Å from the guest), N (2.2 Å from the guest)."}, "D": {"energy, eV": 2.05, "form": "The guest is on a site of N, 0.17 Å from its centre. Empty or shared sites: N (3.1 Å from the guest), N (3.1 Å from the guest). An atom of N lies off the sites, 1.61 Å from the guest."}}, "hops": [{"from": "B", "to": "C", "in which": "the guest moves 2.12 Å", "top, eV": 3.68}, {"from": "C", "to": "B", "in which": "the guest moves 2.12 Å", "top, eV": 3.68}, {"from": "B", "to": "D", "in which": "an atom of N moves 2.05 Å", "top, eV": 3.15}, {"from": "D", "to": "B", "in which": "an atom of N moves 2.05 Å", "top, eV": 3.15}]}, "run_times": ["r²SCAN relaxation of the perfect supercell, in our DFT code (128 atoms): 57 s on 16 vCPUs (AMD EPYC).", "r²SCAN single points at the full cutoff, on the fine mesh with a search for lower electronic states, and on the coarse mesh, in our DFT code, 2 runs (127 to 128 atoms): 750 to 1,172 s each on 16 vCPUs (AMD EPYC, Intel Xeon).", "single points in PBEsol, RPBE, optB86b-vdW, in our DFT code, 2 runs (127 to 128 atoms): 121 to 138 s each on 8 vCPUs (AMD EPYC).", "relaxations of a reference crystal or molecule in each functional, in our DFT code, 8 runs (2 atoms): 6 to 15 s each on 8 vCPUs (AMD EPYC).", "a search for forms and paths with the learned potential PET-OMat-S 1.0, which only proposes structures (127 atoms): 1,111 s on 8 vCPUs (AMD EPYC).", "a stretch of the search for the lowest path, which is many r²SCAN relaxations and elastic bands, in our DFT code (127 atoms): 118 s on one H100.", "r²SCAN single points at the full cutoff, on the fine mesh with a search for lower electronic states, and on the coarse mesh, in our DFT code, 4 runs (127 to 128 atoms): 40 to 59 s each on one H100.", "single points in PBEsol, RPBE, optB86b-vdW, in our DFT code, 2 runs (127 to 128 atoms): 14 to 29 s each on one H100.", "a search for single sites' forms with the learned potential PET-OMat-S 1.0, which only proposes structures, 2 runs (127 to 128 atoms): 79 to 353 s each on 4 vCPUs (AMD EPYC).", "r²SCAN relaxations of one site, in our DFT code, 2 runs (127 to 128 atoms): 57 to 102 s each on 8 vCPUs (AMD EPYC, AMD EPYC 9755)."]}